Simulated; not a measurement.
{"step": "HF* → F* + H*", "face": "IrAl(110)", "about": "Part of a network of reactions for the thermal atomic layer deposition of IrAl on itself. The slab was cut from the crystal at rev-vdW-DF2's lattice (a = 3.006 Å), and is 6.5 Å thick, with its lowest 50% of atoms held and Al and Ir outermost. In rev-vdW-DF2 it had the lowest surface energy, by only 1 to 3%, of 8 endings of 5 low-index faces that aren't polar, each in its smallest cell, at chemical potentials midway between those of the film's equilibria with its two neighbouring solids. In rev-vdW-DF2's tests of this slab with Cl, CO and an adatom, a finer k-mesh than the energies' moved an energy of adsorption by up to 0.04 eV (2.2%), a wider cell (where the site was the same) by 0.02 eV (1.0%), and more held layers by 0.08 eV (4.1%), where the percentages are of those energies' mean size.", "method": "Plane-wave PAW DFT in our DFT code. rev-vdW-DF2 made the structures and vibrations, from starts that learned potentials proposed, and r²SCAN+rVV10, optB88-vdW and RPBE are single points on those structures. optB88-vdW is close kin to rev-vdW-DF2, so their agreement shows little, and RPBE has no dispersion, so it binds large fragments too weakly. A star marks what is adsorbed. Each fragment is alone in its cell on a clean face, where a film that grows is crowded and rough. Energies are electronic, with no zero-point energy unless they say so. The slab is Al32Ir32, with its lowest 32 atoms held, in a cell of 1.02 nm² by 22.5 Å, with a dipole correction. Its k-mesh is 2×2 shifted for structures and 3×3 for energies, which are extrapolated from a Gaussian smearing of 0.2 eV. Each energy had a search for lower electronic states. rev-vdW-DF2's also tested for a magnet, and the other methods have spin only where it found one. Wavenumbers are with the slab held still, so by the reduced mass the stretch of a bond to one of its atoms is too low, by up to about half where that atom is much the lighter. Reactants and products are each at their lowest found, and apart, from runs that aren't among those timed here. Free molecules and solids were relaxed in rev-vdW-DF2 too, in cells and meshes of their own, and each method has one cutoff for them and the slab. Atoms count as bonded within 1.22 times the sum of their covalent radii plus 0.1 Å, and hollows of different stacking aren't told apart.", "search": "The learned potential PET-MAD began 18 scans and 40 guesses with the bonds half made, and refined the lowest, which it also tried at 24 other places. Another learned potential climbed from 32 copies of the lowest tops. DFT tried 3 of the lowest paths, and a lower one may exist. Moves between sites and conformers are taken to be faster than the step. One calculator jumped between all these structures, which is the likely cause of any warning on its trajectory's energy.", "known_errors": ["Against 15 barriers of small molecules on Ru, Rh, Ir and NiAl, derived from measurements (three are those of functionals that match molecular beams, one of them RPBE), the mean absolute error was 0.41 eV (46% of the mean size) in rev-vdW-DF2, 0.50 (55%) in r²SCAN+rVV10, 0.35 (39%) in optB88-vdW and 0.16 (18%) in RPBE. On average rev-vdW-DF2 put the 7 from the gas 0.56 eV (77%) too low, the 5 splittings on the surface 0.29 eV (31%) too low and the 3 recombinations 0.28 eV (22%) too high. In rev-vdW-DF2, 29 differences between them of over 0.2 eV (0.87 on average) were 58% off, and 86% had the right sign. So rev-vdW-DF2 missed our pass mark (0.2 eV and 25%, with differences under 50% off and 85% right in sign). RPBE met it. Trends between faces are barely tested. No measured case had a halogen, a precursor or a large ligand, or was on Mo or a silicide.", "A random 162 steps were searched again on PET-MAD alone, about three times as hard and from another seed. In rev-vdW-DF2 its top was over 0.1 eV lower (about 14% of a typical barrier) in 24, and that much higher in 11. Only 10 of the lower ones were converged saddles that lead to the products, and those were at most 0.5 eV lower.", "As a test of the program alone, VASP made r²SCAN+rVV10 single points on the same structures for 1099 steps of smaller fragments without spin. Its barriers differed from our DFT code's by a mean 0.004 eV (0.6% of their mean size), and by at most 0.03."], "outcome": "The top is a saddle that was converged on DFT's forces, with a negative curvature along its mode. DFT relaxations from its two sides gave the structures before and after it. Those could stop at 0.05 eV/Å, so either may be a shelf and no true minimum.", "top_above_the_reactants_eV": {"rev-vdW-DF2": 0.03, "r²SCAN+rVV10": 0.03, "optB88-vdW": 0.03, "RPBE": 0.08, "range": "0.05 eV, of values near zero (0.00 eV without RPBE)"}, "top_above_the_free_molecule_eV": {"rev-vdW-DF2": -0.25, "r²SCAN+rVV10": -0.28, "optB88-vdW": -0.26, "RPBE": 0.08, "range": "0.36 eV, 166% of their mean size (0.03 eV without RPBE)", "signs": "differ, but only by RPBE's"}, "reaction_energy_eV": {"rev-vdW-DF2": -0.98, "r²SCAN+rVV10": -1.03, "optB88-vdW": -1.08, "RPBE": -0.94, "range": "0.14 eV, 14% of their mean size (0.10 eV without RPBE)", "signs": "agree"}, "rates": {"about": "By transition-state theory, at kT/h over the highest in free energy of the top and the two sides, with no tunnelling, diffusion or count of equivalent paths. Where two fragments meet, a constant is per site, and is to be multiplied by both coverages. The adsorbate's atoms vibrate harmonically on a rigid slab, with imaginary modes and those under 50 cm⁻¹ raised to that, which understates the entropy of what is loosely bound.", "°C": [200, 300, 400], "forward": {"rev-vdW-DF2_zero_point_change_to_the_top_eV": -0.08, "rev-vdW-DF2_prefactor_over_the_top_at_300_°C_per_s": "1.3e+12", "log10_rate_constant_per_s": {"rev-vdW-DF2": [12.6, 12.6, 12.5], "r²SCAN+rVV10": [12.6, 12.5, 12.5], "optB88-vdW": [12.7, 12.6, 12.5], "RPBE": [12.1, 12.1, 12.1], "range": [0.6, 0.5, 0.4], "range_without_RPBE": [0.1, 0.1, 0.0]}}, "backward": {"rev-vdW-DF2_zero_point_change_to_the_top_eV": -0.02, "rev-vdW-DF2_prefactor_over_the_top_at_300_°C_per_s": "1.3e+12", "log10_rate_constant_per_s": {"rev-vdW-DF2": [1.6, 3.4, 4.7], "r²SCAN+rVV10": [1.1, 3.0, 4.4], "optB88-vdW": [0.5, 2.5, 3.9], "RPBE": [1.4, 3.3, 4.6], "range": [1.1, 0.9, 0.8], "range_without_RPBE": [1.1, 0.9, 0.8]}}, "from_the_gas": {"about": "Of an ideal gas that is trapped at every collision, and then either leaves or takes this step, on 15 sites a nm².", "collisions_per_site_and_s_at_10_Pa": [18000.0, 16000.0, 15000.0], "log10_chance_per_collision": {"rev-vdW-DF2": [-0.1, -0.2, -0.3], "r²SCAN+rVV10": [0.0, -0.1, -0.2], "optB88-vdW": [0.0, -0.1, -0.3], "RPBE": [-2.7, -2.6, -2.5], "range": [2.7, 2.5, 2.3], "range_without_RPBE": [0.1, 0.1, 0.1]}}}, "in_rev-vdW-DF2": {"apart": {"HF*": "F to 1 Al", "F*": "F to 1 Al", "H*": "H to 1 Ir"}, "along_the_path": {"before": {"eV_against_the_top_on_the_structures_mesh": -0.01, "parting_F1–H2_Å": 1.0, "bonded": "F to 1 Al"}, "top": {"eV_against_the_top_on_the_structures_mesh": 0.0, "parting_F1–H2_Å": 1.08, "bonded": "F to 1 Al"}, "after": {"eV_against_the_top_on_the_structures_mesh": -1.11, "parting_F1–H2_Å": 2.73, "bonded": "F to 1 Al; H to 1 Ir"}}, "at_the_top": {"bonds_to_the_slab_Å": {"F1–Al(s)": [1.99]}, "own_bonds_Å": {"F1–H2": 1.08}, "bader_charge_e": -0.29, "bader_charges_e": {"F1": -0.79, "H2": 0.5}, "work_function_eV": {"clean": 5.22, "with_it": 5.31}, "largest_move_of_a_slab_atom_Å": 0.21, "wavenumbers_cm-1": "283i 101 184 542 662 1562", "structure_Å": "F1 0.00 0.00 2.09; H2 0.97 0.00 1.61; Al(s) -0.65 -0.01 0.21"}}, "notes": ["No barrier was sought between the gas and its adsorbed state."], "run_times": ["a search for a fragment's poses with the learned potential PET-MAD (66 atoms): 208 s on 16 vCPUs (Intel Xeon).", "a search for a step's saddles with the learned potential PET-MAD (66 atoms): 1,097 s on 16 vCPUs (Intel Xeon).", "rev-vdW-DF2 search for a saddle and its ends in our DFT code, with the learned potential PET-MAD choosing the steps, 2 runs (66 atoms): 279 to 609 s each on 16 vCPUs (AMD EPYC, Intel Xeon).", "rev-vdW-DF2 relaxation of a slab in our DFT code (64 atoms): 18 s on 16 vCPUs (AMD EPYC).", "rev-vdW-DF2 single point on a slab in our DFT code, with a search for lower electronic states, 3 runs (64 to 66 atoms): 18 to 349 s each on 16 vCPUs (AMD EPYC, Intel Xeon).", "r²SCAN+rVV10 single point on a slab in our DFT code, with a search for lower electronic states, 2 runs (64 to 66 atoms): 67 to 79 s each on 16 vCPUs (AMD EPYC).", "optB88-vdW single point on a slab in our DFT code, with a search for lower electronic states, 2 runs (64 to 66 atoms): 24 to 80 s each on 16 vCPUs (AMD EPYC).", "RPBE single point on a slab in our DFT code, with a search for lower electronic states, 2 runs (64 to 66 atoms): 18 to 33 s each on 16 vCPUs (AMD EPYC, Intel Xeon).", "searches for saddles and their ends with a learned potential, and not DFT (66 atoms): 7 s on one shared H100.", "rev-vdW-DF2 force constants of an adsorbate by finite differences in our DFT code (66 atoms): 243 s on 16 vCPUs (Intel Xeon)."]}